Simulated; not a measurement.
{"formula": "GaSe", "space_group": "P6_3mc", "property": "point defect", "of": {"defect": "I on Se's site", "site": ["Se", "2a", 0, 0, 0.3612]}, "method": {"name": "HSE06 supercell at one k-point, with the atoms held where r²SCAN+rVV10 left them after a search in PBEsol, and corrected for its size", "program": "VASP 6.6.1, with our DFT code for the band gap and the permittivities, and pydefect 0.10.1 for the correction"}, "notes": ["Only the nearest neighbours are listed, so longer bonds may be left out.", "The remaining notes are on the crystal's structure and ground state.", "The gap in r²SCAN+rVV10 is typically 20 to 30% too narrow, by our tests."], "caution": "Some of these results are doubtful; see the notes after them.", "values": {"host_band_gap_eV": 1.86, "stable_charges": [1, 0, -1], "transition_levels": [{"charges": "+1/0", "above_valence_band_eV": 1.39, "below_conduction_band_eV": 0.47}, {"charges": "0/-1", "above_valence_band_eV": 1.43, "below_conduction_band_eV": 0.43}]}, "structure": {"cell": {"a": 3.755, "c": 32.175}, "sites": [["Ga", "2a", 0, 0, 0], ["Ga", "2a", 0, 0, 0.0756], ["Ga", "2b", "1/3", "2/3", 0.2496], ["Ga", "2b", "1/3", "2/3", 0.3252], ["Se", "2a", 0, 0, 0.2137], ["Se", "2a", 0, 0, 0.3612], ["Se", "2b", "1/3", "2/3", 0.464], ["Se", "2b", "1/3", "2/3", 0.6116]], "relaxed_in": "r²SCAN+rVV10", "starting_structure": "a measured one from the Crystallography Open Database"}, "ground_state": {"method": "r²SCAN+rVV10", "program": "our DFT code", "energy_above_hull_meV_per_atom": 0, "magnetic_order": "none"}, "notes_on_the_results": {"notes": ["Charges from +1 to −1 were calculated, in a supercell of 144 atoms whose images lie 11.3 Å apart. There, at one mean-value k-point, away from Γ, VASP relaxed 13 defect structures with PBEsol, and then, with r²SCAN+rVV10, the best at each charge that the defect held. A relaxation stops, often at its first step in the second functional, once it is predicted to gain under 4 meV more in the first or 8 meV in the second, and that gain is counted. One that runs out of steps may have up to 50 meV left. The size correction (after Kumagai and Oba) uses a static permittivity taken as 6.0 to 10.3 by axis. In our DFT code's perturbation theory with r²SCAN a polar vibration is too near zero in frequency to fix the permittivity, and that vibration is taken as real and very soft. Of three sites it is on the one that is lowest at a charge of +1, by 0.01 and 0.01 eV in PBEsol. Its other charges were started only there, and on another site its levels may differ. Of the four sites that Se has, only three were calculated.", "VASP then ran HSE06 on three of the defect's structures and on the perfect cell, with the atoms held. Those are the states that were stable in r²SCAN or might become so, and the hybrid hasn't tested any other charge. The valence-band top is the perfect cell's highest level, moved by r²SCAN's step from its k-point to the true top, and the gap of 1.9 eV is HSE06's by our DFT code.", "As the Fermi level rises through the gap, the defect's charge goes from +1 to 0, then −1. (+1/0) lies 1.39 eV above the valence-band top and 0.47 eV below the conduction-band bottom. (0/−1) lies 1.43 eV above the valence-band top and 0.43 eV below the conduction-band bottom.", "Counting from the valence-band top, the study from r²SCAN+rVV10's energies, in the same gap, has (+1/0) at 1.27 eV; (0/−1) at 1.29 eV.", "At a charge of +1, it has 3 Ga at 2.76 Å, where Se had 3 Ga at 2.46 Å. At a charge of 0, with one unpaired electron and 31% of the atoms' spin on one Ga, it has 2 Ga at 2.69 Å, where Se had 3 Ga at 2.46 Å (of which 1 Ga is now 3.33 Å away), and one Ga atom has moved 1.0 Å away from the defect's site. At a charge of −1, it has 2 Ga at 2.67 Å, where Se had 3 Ga at 2.46 Å (of which 1 Ga is now 3.74 Å away), and one Ga atom has moved 1.4 Å away from the defect's site.", "The charge 0 is stable by only 0.02 eV, which is within this method's error, so it may not be stable at all."], "on_the_method": {"known_error": "Twenty donors' levels were 0.13 eV from measured ones on average, but the eight deeper than 0.1 eV were 0.3 off and the worst 1.2."}}, "run_times": {"this_property": ["Our DFT code, r²SCAN single point, 2 runs (16 atoms): 11 s (36 k-points) and 18 s (200 k-points) on 4 vCPUs (AMD EPYC).", "Our DFT code, r²SCAN single point with band energies, 2 runs (16 atoms, 36 k-points): 21 s (bands at 42 k-points) and 29 s (bands at 3 k-points) on 4 vCPUs.", "Our DFT code, HSE06 single point with band energies (16 atoms, 49 k-points, bands at 3 k-points): 3.7 min on 16 vCPUs (Intel Xeon).", "Our DFT code, r²SCAN single point with band energies (16 atoms, 64 k-points, bands at 4 k-points): 18 s on 4 vCPUs (Intel Xeon 6975P-C).", "Our DFT code, r²SCAN DFPT Γ-point phonons, permittivity and Born charges with their ground state (16 atoms, 64 k-points, 288-point k-mesh for the density and further k-points of its own for the field's response): 3.0 min on 16 vCPUs (AMD EPYC).", "pydefect, finite-size charge corrections, 14 runs: 2 to 5 s each on 4 vCPUs (Intel Xeon), summing to 47 s.", "Its runs, timed or not, include those on the perfect crystal, and the semilocal search for the defect's structures."]}}